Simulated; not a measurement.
{"formula": "Na5BaBr7", "space_group": "Cmcm", "property": "relaxed structure and formation energy", "method": {"name": "r²SCAN+rVV10", "program": "dft"}, "notes": ["A learned potential took the relaxation's first steps, and DFT finished it. No distortion of lower symmetry was looked for, except any that an order of spins or orbitals brings, so the crystal may be unstable against one.", "The hull is built from a list of measured and predicted phases of these elements, in the same method. Most of those were relaxed by a learned potential and then loosely by DFT, which in a few left the potential's cell as it was.", "A label such as Na1 counts that element's sites, in the structure's order.", "The formation energy is relative to bcc Na, bcc Ba and solid Br₂.", "Our list of phases has no other structure of this formula, so none was compared.", "The gap of a halide in r²SCAN+rVV10 is typically 25 to 35% too narrow, by our tests."], "values": {"formation_energy_eV_per_atom": -1.957, "energy_above_hull_meV_per_atom": 18, "cohesive_energy_eV_per_atom": 3.36, "band_gap_eV": 4.75, "gap_is_direct": false, "least_direct_gap_eV": 4.9, "density_g_per_cm3": 3.71, "volume_Å3_per_atom": 27.96, "magnetic_order": "none", "dimensions_of_bonding": 3, "is_polar": false, "nearest_neighbours_Å": {"Na–Br": 2.85, "Ba–Br": 3.18}, "neighbours": {"Na1": "6 Br (4 at 2.96 and 2 at 3.05 Å) [NaBr₆ octahedron]", "Na2 and Na3": "6 Br at 2.85 to 3.01 Å [NaBr₆ octahedron, angles 87 to 94°]", "Ba": "8 Br (2 at 3.18, 4 at 3.27 and 2 at 3.72 Å)", "Br1": "2 Na at 2.87 Å (139° apart) and 2 Ba at 3.18 Å", "Br2": "5 Na (2 at 2.94, 2 at 2.97 and 1 at 3.05 Å) and 1 Ba at 3.72 Å", "Br3": "3 Na (1 at 2.85 and 2 at 2.99 Å) and 2 Ba at 3.27 Å", "Br4": "6 Na at 2.88 to 3.01 Å"}, "lowest_mixture_of_other_formulas": [{"formula": "NaBr", "space_group": "Fm-3m", "share_of_atoms": 0.769, "formation_energy_eV_per_atom": -1.8, "structure_is_from": "the Materials Project"}, {"formula": "BaBr2", "space_group": "Pnma", "share_of_atoms": 0.231, "formation_energy_eV_per_atom": -2.556, "structure_is_from": "the Materials Project"}], "energy_above_that_mixture_meV_per_atom": 18}, "structure": {"cell": {"a": 4.297, "b": 13.714, "c": 24.672}, "sites": [["Na", "4a", 0, 0, 0], ["Na", "8f", 0, 0.2749, 0.0707], ["Na", "8f", 0, 0.4588, 0.6411], ["Ba", "4c", 0, 0.797, 0.25], ["Br", "4c", 0, 0.4684, 0.25], ["Br", "8f", 0, 0.0953, 0.6117], ["Br", "8f", 0, 0.1813, 0.1736], ["Br", "8f", 0, 0.3652, 0.5349]], "relaxed_in": "r²SCAN+rVV10", "before_relaxation": {"source": "a calculated one from the Alexandria database", "space_group": "Cmcm", "cell": {"a": 4.384, "b": 14.109, "c": 25.227}, "sites": [["Na", "4a", 0, 0, 0], ["Na", "8f", 0, 0.276, 0.0707], ["Na", "8f", 0, 0.46, 0.6412], ["Ba", "4c", 0, 0.7961, 0.25], ["Br", "4c", 0, 0.4629, 0.25], ["Br", "8f", 0, 0.0937, 0.6105], ["Br", "8f", 0, 0.1835, 0.1742], ["Br", "8f", 0, 0.365, 0.5353]]}}, "notes_on_the_results": {"notes": ["Through its 6 Br, Na1 shares edges with 12 Na, and corners with 4 Na (Na–Br–Na 179°) and 2 Ba. Through its 6 Br, Na2 shares edges with 10 Na and 2 Ba, and corners with 5 Na (Na–Br–Na 174 to 179°). Through its 6 Br, Na3 shares edges with 7 Na and 3 Ba, and corners with 4 Na (Na–Br–Na 139 to 179°) and 2 Ba. Through its 8 Br, Ba shares faces with 2 Ba, edges with 10 Na, and corners with 6 Na.", "No moments survive from a start with parallel spins.", "The band gap is indirect, from Γ to the zone-boundary point k = (0, 1, 0). The least direct gap lies at a point near k = (0, 0.83, 0). Here k is in the reciprocal axes of the conventional cell."], "on_the_method": {"known_error": "On compounds with a large volume per atom in our tests, it missed measured formation enthalpies by 0.06 eV per atom and volumes by 1.7% on average. Its competing phases and elements may have used any of our builds. Put on one zero, their energies agreed within 0.13 meV per atom in nine of ten, but about one magnetic run in fifty ended in another state."}}, "run_times": {"relaxation_and_ground_state": ["The learned potential PET-MAD, first guess at the structure, which DFT may not use (26 atoms): 8 s on 4 vCPUs (AMD EPYC).", "r²SCAN+rVV10 single point, 2 runs (26 atoms): 13 s (20 k-points, spin-polarised) and 37 s (54 k-points) on 16 vCPUs (Intel Xeon).", "r²SCAN+rVV10 relaxation (26 atoms, 20 k-points, 5 steps): 15 s on 16 vCPUs (Intel Xeon).", "r²SCAN+rVV10 single point with band energies, 3 runs (26 atoms, 20 k-points): from 10 s (bands at 13 k-points) to 31 s (bands at 43 k-points) on 16 vCPUs (Intel Xeon), summing to 56 s.", "Together these used 33 vCPU-minutes."]}}